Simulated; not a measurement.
{"formula": "NbS3", "space_group": "P-1", "property": "point defect", "of": {"defect": "Nb vacancy", "site": ["Nb", "2i", 0.2137, 0.0973, 0.3447]}, "method": {"name": "r²SCAN+rVV10 supercell at one k-point, searched from several starting structures in PBEsol, corrected for its size, and set against HSE06's band edges", "program": "VASP 6.6.1, with our DFT code for the band edges and the permittivity, and pydefect 0.10.1 for the correction", "known_error": "This sort of defect wasn't checked systematically, but donors' levels deeper than 0.1 eV were 0.4 eV from measured ones on average, and anion vacancies' 0.6 eV; formation energies were 0.5 eV off for Schottky and Frenkel pairs, nearly all in halides, and a like calculation of neutral oxygen vacancies was 0.8 eV off."}, "notes": ["Charges from +3 to −3 were calculated, in a supercell of 64 atoms whose images lie 11.4 Å apart. There, at one mean-value k-point, away from Γ, VASP relaxed 17 defect structures with PBEsol, and then, with r²SCAN+rVV10, the best at each charge that the defect held. A relaxation stops, often at its first step in the second functional, once it is predicted to gain under 4 meV more in the first or 8 meV in the second, and that gain is counted. One that runs out of steps may have up to 50 meV left. The size correction (after Kumagai and Oba) uses a static permittivity of 6.5 to 13.2 by axis. Of two sites it is on the one that is lowest at a charge of +1, by 0.03 eV in PBEsol. Its other charges were started only there, and on another site its levels may differ."], "caution": "The crystal's structure or ground state is in some doubt; see the notes after the results.", "structure": {"cell": {"a": 4.995, "b": 6.755, "c": 9.184, "alpha": 90.07, "beta": 97.19, "gamma": 90.02}, "sites": [["Nb", "2i", 0.2137, 0.0973, 0.3447], ["Nb", "2i", 0.2166, 0.6492, 0.3537], ["S", "2i", 0.0244, 0.6229, 0.8127], ["S", "2i", 0.0352, 0.133, 0.837], ["S", "2i", 0.26, 0.3661, 0.544], ["S", "2i", 0.2651, 0.8856, 0.5633], ["S", "2i", 0.3661, 0.8678, 0.1564], ["S", "2i", 0.3779, 0.3764, 0.1857]], "relaxed_in": "r²SCAN+rVV10", "starting_structure": "a calculated one from the Materials Project"}, "values": {"stable_charges": null, "transition_levels": null, "formation_energy_with_fermi_level_at_valence_band_top_eV": null, "formation_energy_with_fermi_level_in_mid_gap_eV": null}, "ground_state": {"method": "r²SCAN+rVV10", "program": "our DFT code", "energy_above_hull_meV_per_atom": 21, "magnetic_order": "none"}, "notes_on_the_results": {"notes": ["Two or more of the vacancy's holes can bond the anions around it in many ways, and the search began from few of those. In our tests on cations' vacancies a wider one lowered some states by over 1 eV, and changed the stable charges of 25 of 38, mostly by adding a positive one low in the gap. So at the charges that hold that many holes the energy may be too high, and a stable charge or a level may be missing or wrong. Each charge that seems stable turns on an energy that this method can't give, so none of the numbers below is settled.", "The band edges are HSE06's, by our DFT code, 1.1 eV apart. Aligned by the mean electrostatic potential, HSE06's valence-band top lies 0.36 eV below r²SCAN+rVV10's, and its conduction-band bottom 0.28 eV above r²SCAN+rVV10's, whose gap is 0.45 eV with the supercell's settings. Unless it is said below, a deep level stays put while those edges move, so its depth changes by that edge's shift.", "As the Fermi level rises through the gap, the defect's charge goes from +2 to 0, then −2. (+2/0) isn't settled: at a charge of +1, a further electron may well be held like the one before it, but this method can't show by how much. Whatever that state's energy, the charges +2 and 0 cross 0.62 eV above the valence-band top and 0.47 eV below the conduction-band bottom. The charge of 0 may not be stable at all, since the state at a charge of +1 may lie lower. (0/−2) isn't settled: at a charge of −1, a further hole may well be held like the one before it, but this method can't show by how much. Whatever that state's energy, the charges 0 and −2 cross 0.79 eV above the valence-band top and 0.30 eV below the conduction-band bottom. The charge of 0 may not be stable at all, since the state at a charge of −1 may lie lower.", "At a charge of 0, with one unpaired electron and 71% of the atoms' spin on six Nb and two S, its 8 nearest S (at first 2.45 to 2.64 Å away) move by up to 0.2 Å outwards and 0.3 Å inwards. At a charge of +2, with one unpaired electron and 79% of the atoms' spin on four S, its 8 nearest S (at first 2.45 to 2.64 Å away) move by up to 0.2 Å outwards and 0.2 Å inwards. At a charge of −2, with one unpaired electron and 66% of the atoms' spin on two S and one Nb, its 8 nearest S (at first 2.45 to 2.64 Å away) move by up to 0.2 Å outwards and 0.3 Å inwards.", "Formation energy: 0.63 eV with the Fermi level in mid-gap (−0.46 eV at the valence-band top and 0.19 eV at the conduction-band bottom), under the conditions of growth that favour the defect most, with a chemical potential, counted from the element at 0 K, of −3.79 eV for Nb, in equilibrium with solid NbS₄ (structure by analogy). Under the conditions that favour it least, it costs 0.38 eV more. Where the energy is below zero, the defect would form until it had moved the Fermi level.", "These further numbers aren't settled. A state at a charge of −1 isn't counted, since some of the charge is in a band. If it is counted, then by r²SCAN+rVV10's own states, at +2, +1, 0, −1, −2 and −3, the metastable (−1/−2) lies 0.15 eV above the valence-band top, and (+2/+1) lies 0.09 eV inside the conduction band. A carrier in a wide orbital is counted from its band edge there, and moves with it from r²SCAN to HSE06. The energy of so spread an electron depends on the cell. At its one k-point, the perfect crystal's lowest empty level lies 0.30 eV above the conduction-band bottom. The energy of so spread a hole depends on the cell. At its one k-point, the perfect crystal's highest filled level lies 0.08 eV below the valence-band top.", "The remaining notes are on the crystal's structure and ground state.", "The crystal lies 21 meV per atom above another structure of this formula, one from the Materials Project in space group P2_1/m.", "In r²SCAN+rVV10, a gap as narrow as this crystal's is often half the real one, or less."]}, "run_times": {"this_property": ["Our DFT code, r²SCAN single point, 2 runs (16 atoms): 10 s (36 k-points) and 17 s (128 k-points) on 4 vCPUs.", "Our DFT code, r²SCAN single point with band energies, 2 runs (16 atoms, 84 k-points): 8 s (bands at 76 k-points) and 23 s (bands at 230 k-points) on 16 vCPUs.", "Our DFT code, r²SCAN single point with band energies, 3 runs (16 atoms): from 12 s (84 k-points, bands at 30 k-points) to 19 s (84 k-points, bands at 15 k-points) on 4 vCPUs, summing to 49 s.", "Our DFT code, HSE06 single point with band energies (16 atoms, 64 k-points, bands at 5 k-points): 87 s on 32 vCPUs (AMD EPYC).", "Our DFT code, r²SCAN DFPT Γ-point phonons, permittivity and Born charges with their ground state (16 atoms, 128 k-points, further k-points of its own for the field's response): 3.3 min on 16 vCPUs (AMD EPYC).", "pydefect, finite-size charge corrections, 19 runs: 2 to 3 s each on 4 vCPUs (AMD EPYC), summing to 39 s.", "Its runs, timed or not, include those on the perfect crystal, and any on an element, but not those behind its hull of competing phases."]}}